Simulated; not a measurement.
{"formula": "LiVCoGa", "space_group": "F-43m", "property": "spin–orbit splittings at the band edges", "method": {"name": "r²SCAN with spin–orbit coupling", "program": "dft", "known_error": "In our tests on 11 semiconductors with no atom heavier than tellurium, r²SCAN's split-off energies were typically 5% under the measured ones (in Carrier and Wei, arXiv:cond-mat/0403409), while its gaps are usually too narrow, and its spin splittings have had only one test against measurement (Sakano et al., arXiv:1205.3005)."}, "notes": ["The bands, and so the gap, were made self-consistent with spin–orbit coupling, with no atom moved.", "The remaining notes are on the crystal's structure and ground state.", "r²SCAN puts the magnetic metals Cr, Fe and Co too low in energy beside many of their compounds, so one that has been made can seem unstable, most of all where that element is among its competing phases.", "In an intermetallic compound, boride, carbide or silicide of a transition metal, the gap in r²SCAN can be too wide as well as too narrow."], "structure": {"cell": {"a": 5.696}, "sites": [["Li", "4a", 0, 0, 0], ["V", "4c", 0.25, 0.25, 0.25], ["Co", "4b", 0.5, 0.5, 0.5], ["Ga", "4d", 0.75, 0.75, 0.75]], "relaxed_in": "r²SCAN", "starting_structure": "a calculated one from the Alexandria database"}, "values": {"r²SCAN_gap_without_the_coupling_eV": 0.75, "r²SCAN_gap_with_the_coupling_eV": 0.73, "valence_top_at": "W", "conduction_bottom_at": "X", "valence_spin_splitting_meV": 37, "conduction_spin_splitting_meV": 0, "conduction_spin_splitting_coefficient_α_eV_Å": "under 0.05"}, "ground_state": {"method": "r²SCAN", "program": "dft", "energy_above_hull_meV_per_atom": 66, "magnetic_order": "none"}, "notes_on_the_results": {"notes": ["Without the coupling, neither edge is a threefold level that lies clear of the other bands, so no split-off energy is given.", "Spins at the valence edge: the band's two branches lie 37 meV apart. The edge is a valley away from the k-points at which time reversal makes them meet, so it has no linear coefficient. Of such points the band comes nearest to the edge at L, 158 meV lower, near which its branches part by 2αk, with α of 0.06 eV Å across [1 1 1] and next to nothing along it.", "Spins at the conduction edge: the band's two branches lie within 1 meV of each other. Near X they have no splitting that is linear in k, or one with a coefficient under 0.05 eV Å. The fit gives about 0.020, which is too small to be resolved here."]}, "run_times": {"this_property": ["r²SCAN+SOC single point with band energies (4 atoms, 7×7×7 k-mesh, with a search for the band edges over many further k-points): 13 s on 4 vCPUs (Intel Xeon)."]}}